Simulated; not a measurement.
{"formula": "Na2Cr2VSe6", "space_group": "C2/m", "property": "magnetocrystalline anisotropy and orbital moments", "method": {"name": "r²SCAN with spin–orbit coupling, in the projected form, by second variation, summed by tetrahedra, without the spins' canting", "program": "dft", "known_error": "On 20 ferromagnetic metals in our tests, given their measured structures and orders, it had the measured easy direction for 16 and the anisotropy constant within a factor of two for 10, but another order can reverse its sign. r²SCAN has no unique form for spins that can tilt. On 60 random magnets with small cells, in the DFT code but with smearing, older PAW data and coarser k-meshes, the spin–orbit part in its multicollinear form, which we trust less, differed from the projected form's by a median of 21%, and had the other sign for 6."}, "notes": ["The anisotropy is for 0 K, and includes the dipolar energy. We haven't tested the orbital moments against measurements.", "An element's sites are numbered as they come in the structure.", "The remaining notes are on the crystal's structure and ground state.", "Without a U, r²SCAN can turn an insulating sulfide or selenide with moments into a metal, as r²SCAN did GaV₄S₈ in our tests, though most such metals had no gap in HSE06 either.", "r²SCAN can give a metal moments that are too large, or that the real one lacks, and can choose the wrong order."], "caution": "Some of these results are doubtful; see the notes after them.", "structure": {"cell": {"a": 6.361, "b": 10.918, "c": 7.319, "beta": 107.02}, "sites": [["Na", "4g", 0, 0.1658, 0], ["Cr", "4h", 0, 0.3314, 0.5], ["V", "2c", 0, 0, 0.5], ["Se", "4i", 0.2683, 0, 0.298], ["Se", "8j", 0.2369, 0.1652, 0.7034]], "relaxed_in": "r²SCAN", "starting_structure": "a calculated one from the Alexandria database"}, "values": {"anisotropy_constant_MJ_per_m3": 0.1, "anisotropy_energy_meV_per_magnetic_atom": 0.051, "easy_axis": "[1 0 −0.07]", "hard_axis": "[0.42 0 1]", "direction_is_clear_of_the_k_point_error": false, "spin_magnetisation_T": 0.34, "orbital_moments_μB": {"spins along [1 0 −0.07]": {"V": -0.038, "Se1": 0.012, "Se2": 0.01}, "spins along b": {"V": -0.023, "Se1": 0.011, "Se2": 0.011}}}, "ground_state": {"method": "r²SCAN", "program": "dft", "energy_above_hull_meV_per_atom": 25, "magnetic_order": "ferromagnetic", "kind_of_order_is_decided_in_this_method": false}, "notes_on_the_results": {"notes": ["Spin–orbit coupling is added to the collinear state by second variation. In r²SCAN the spin moments within atomic spheres are Cr 2.91, V 1.56, Se1 −0.13, Se2 −0.14 μB. The magnetic atoms are taken to be those of Cr and V.", "The easiest direction comes out as [1 0 −0.07]. Spins along b cost 0.051 meV per magnetic atom more, and along [0.42 0 1], the hardest, 1.076. The barrier between the first two is K = 0.101 MJ/m³, to within about 0.073 from the k-points and how they are summed. K is too near its error, so which direction is easier isn't settled.", "In meV per magnetic atom, the energy along b less that along [1 0 −0.07] is made of +0.044 from spin–orbit coupling in second variation with smearing, +0.007 from removing the smearing and +0.000 from the dipolar fields between the atoms (without a sample's shape). Half the change in each element's spin–orbit energy is Na +0.000, Cr +0.003, V +0.022, Se +0.022. That splits what two elements cause together equally between them, and would add up to the first part if second order were exact.", "Orbital moments are means over a site's atoms, projected on orthogonalised (Löwdin) atomic orbitals, in second variation, and positive where parallel to the atom's spin.", "The anisotropy field 2|K|/M would be 0.75 T and the hardness 1.05, but no field, magnetic hardness or energy product is given as a value, since K's sign isn't settled.", "The dipolar part is summed over the spin density of the run without spin–orbit coupling. It leaves out each atom's field on itself, taking an atom to be all the points that lie nearest to it.", "In its projected form, r²SCAN sees the spin density only along the direction that is being tested, so a tilt of the spins away from that direction has no exchange field. Symmetry lets the spins cant when they lie along some of these directions. The projected form leaves out the energy of that canting, which can exceed the whole anisotropy, and reverse its sign.", "The finest k-mesh has 4,860 points. The directions' energies are summed on it by tetrahedra, which have no smearing but converge more slowly with the k-mesh. The density, the spin and orbital moments and the elements' shares have a Gaussian smearing of 0.1 eV. The PAW data and the cutoff, of 528 eV, are the defaults of the DFT code.", "The remaining notes are on the crystal's structure and ground state.", "The magnetic order is undecided, since the lowest states are too close to rank with confidence."]}, "run_times": {"this_property": ["r²SCAN single point (11 atoms, 180 k-points, spin-polarised): 38 s on 8 vCPUs (Intel Xeon).", "NumPy and SciPy, dipolar sum over the spin density: 6 s on 8 vCPUs (Intel Xeon).", "r²SCAN single point with force-theorem magnetic anisotropy, continued from the converged state, 2 runs (11 atoms, 180 k-points, spin-polarised): 4.2 min (1,440-point k-mesh for the non-self-consistent bands) and 7.8 min (4,860-point k-mesh for the non-self-consistent bands) on 8 vCPUs (Intel Xeon).", "Together these used 1.7 vCPU-hours."]}}